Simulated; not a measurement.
{"material": "amorphous Al₄₉B₃₉Si₁₂ oxynitride with 35% N", "nominal_atomic_percent": {"Al": 21.05, "B": 16.76, "N": 19.96, "O": 37.07, "Si": 5.16}, "how_its_cells_were_made": "The learned potential PET-MAD-S 1.6 cooled 6 melts of about 99 atoms (starting temperature 3500 to 3800 K) at 97 to 100 K/ps, with its pressure corrected to DFT's, to 45% of their starting temperature, and then to 300 K in a few ps. VASP, in r²SCAN+rVV10 without spin, then relaxed each glass's atoms and volume at 0 K. Springs kept the hot anions from pairing. So fast a quench leaves more disorder than a real glass has, and the composition may really crystallise or unmix.", "caution": "Some of these results are doubtful; see the notes after them.", "cell": "Number 6 of 6. One cell's values scatter about the glass's.", "atoms_in_the_cell": {"Al": 20, "B": 16, "N": 20, "O": 36, "Si": 6}, "structure": {"method": "A learned potential's quench, last relaxed in r²SCAN+rVV10 by our DFT code.", "cubic_cell_side_angstrom": 10.191, "positions_angstrom": {"Al": [[4.79, 4.14, 3.73], [2.04, 5.15, 0.1], [5.2, 2.42, 0.44], [0.75, 9.41, 1.7], [5.38, 9.72, 4.56], [6.66, 6.54, 5.06], [3.09, 3.59, 6.37], [5.69, 2.22, 6.21], [7.62, 3.64, 4.38], [2.58, 8.79, 7.19], [3.74, 0.03, 1.61], [6.87, 6.11, 2.47], [0.39, 6.75, 8.26], [5.92, 4.81, 8.02], [4.81, 4.92, 0.76], [2.55, 7.17, 1.65], [2.22, 5.71, 4.45], [9.7, 9.03, 6.55], [9.61, 5.95, 5.34], [9.95, 0.95, 4.31]], "B": [[5.77, 9.91, 7.37], [5.25, 7.56, 6.71], [0.45, 0.89, 9.57], [0.16, 3.99, 6.97], [1.78, 1.32, 3.19], [9.99, 1.59, 7.11], [7.6, 1.98, 9.99], [3.2, 3.0, 2.23], [7.34, 5.8, 0.08], [7.63, 0.8, 3.84], [8.62, 4.52, 1.88], [4.04, 0.53, 8.87], [2.53, 2.15, 10.1], [6.49, 10.09, 0.65], [8.13, 3.01, 7.81], [4.52, 7.04, 4.1]], "N": [[2.95, 1.62, 2.42], [9.34, 2.93, 6.95], [1.27, 10.11, 3.45], [5.39, 5.91, 3.68], [4.59, 3.49, 1.95], [6.73, 1.37, 0.62], [8.61, 9.99, 3.79], [8.44, 5.73, 1.1], [3.09, 7.23, 3.61], [9.53, 7.48, 9.6], [2.45, 8.93, 1.33], [0.51, 5.11, 4.16], [1.06, 6.12, 1.26], [8.28, 2.7, 9.16], [0.85, 2.26, 3.73], [3.79, 1.37, 10.04], [1.93, 5.99, 8.71], [9.69, 8.13, 2.16], [5.24, 7.91, 5.12], [9.38, 7.79, 5.22]], "O": [[4.07, 4.78, 7.43], [3.89, 7.46, 7.4], [7.26, 5.56, 8.99], [6.16, 6.06, 0.86], [8.27, 2.03, 4.27], [2.23, 4.0, 2.39], [2.22, 6.2, 6.09], [5.35, 9.63, 1.15], [7.95, 5.23, 5.11], [7.48, 7.37, 3.5], [9.93, 5.38, 7.06], [4.02, 9.71, 3.46], [6.32, 0.67, 3.66], [4.04, 2.21, 6.54], [9.7, 3.75, 1.98], [6.0, 6.28, 6.75], [1.35, 1.46, 0.18], [2.64, 9.22, 5.55], [7.44, 9.21, 0.13], [1.44, 3.6, 6.85], [8.61, 9.38, 7.9], [9.91, 10.08, 0.04], [3.53, 6.0, 0.74], [3.09, 10.01, 8.28], [7.49, 4.32, 2.7], [2.51, 3.48, 9.99], [0.35, 1.17, 8.26], [5.93, 3.26, 4.76], [5.38, 0.51, 8.42], [0.88, 8.29, 7.42], [10.02, 0.63, 6.09], [5.37, 3.91, 9.61], [5.91, 8.59, 7.43], [5.95, 0.4, 6.14], [3.34, 4.29, 4.72], [6.81, 3.31, 7.25]], "Si": [[0.73, 3.82, 3.1], [2.6, 9.02, 3.95], [8.79, 8.98, 9.44], [9.81, 6.87, 1.0], [3.0, 6.04, 7.48], [8.87, 8.33, 3.64]]}}, "density": {"method": "The volume that VASP's r²SCAN+rVV10 gave after the learned potential's quench.", "known_error": "It was 4% from the measured density (root mean square) in 45 oxide glasses and dense films.", "g_per_cm3": 2.73}, "thermal_conductivity": {"method": "Calculated by the harmonic theory of Allen and Feldman, in r²SCAN+rVV10 without spin, by our plane-wave PAW DFT code. That relaxed the cell's atoms again at its volume, to 0.003 eV/Å, and found its force constants by perturbation theory, at 500 eV and Γ. They were interpolated to 4×4×4 wavevectors, with the long-ranged forces of the Born charges. A mode's diffusivity sums its couplings to the others by the heat flux, and we gave that sum's delta function a Gaussian's standard deviation of 1.8 meV, which is four spacings of the lower half of the modes. The modes have Bose–Einstein statistics, and the structure is frozen at every temperature. Anharmonicity, the long free paths of sound waves, any electrons' heat and a film's interfaces are left out.", "known_error": "It usually reads low, and it failed its check on films. For about 55 bulk oxide glasses at room temperature, it gave a median 0.8 of the measured value, and 0.65 to 1.1 for eight in ten. About a quarter of those were measured as diffusivities, which we multiplied by our own heat capacities. For 19 oxide and nitride films the median was 0.8 too, but that range was 0.5 to 1.6, and it predicted the changes between one laboratory's films no better than assuming none. In–Zn and In–Ga–Zn oxides read 0.45 to 0.75, and no oxide of Hf or Zr could be checked. Other temperatures are nearly unchecked, and the cold values can be much lower still, as Si₃N₄'s was at 100 K.", "cautions": ["Some of these results are doubtful; see the notes after them."], "at_300_k_w_per_m_k": 1.07, "along_x_y_and_z_at_300_k_w_per_m_k": [1.1, 1.15, 0.972], "by_temperature_w_per_m_k": {"100 K": 0.433, "150 K": 0.665, "200 K": 0.842, "250 K": 0.974, "300 K": 1.07, "400 K": 1.21, "500 K": 1.29, "600 K": 1.34}, "notes_on_the_results": {"cautions": ["In this cell, halving or doubling the Gaussian changes the value at 100 K by 11%."]}}, "dielectric_response": {"method": "Perturbation theory in r²SCAN+rVV10 by our DFT code, on a shifted 2×2×2 mesh, with the ions' part from the harmonic modes at Γ. One soft mode can dominate that part in a cell.", "known_error": "These weren't themselves checked against measurements. In 356 oxide cells both constants were a median 2% above those of a method in VASP, whose static constant erred by about 25% against measured oxides. That one was 1.6 to 1.8 times too high for five of nine films with much La or Zr, and only 0.4 to 0.6 of the four highest measured constants, those of Nb₂O₅, SrTa₂O₆, LaLuO₃ and a bismuth borate.", "electronic_dielectric_constant": 3.09, "static_dielectric_constant": 7.08, "mean_born_charges_e": {"Al": 2.75, "B": 2.19, "N": -2.15, "O": -1.84, "Si": 3.17}}, "notes_on_the_results": {"caution": ["In this cell, as last relaxed in r²SCAN+rVV10 by our DFT code, boron has only two neighbours within 2 Å at 1 of 16 sites. The learned potential's fast quench often leaves such atoms, which a real glass needn't have. In r²SCAN+rVV10, cells with them typically have a harmonic mode at 1,800 to 2,100 cm⁻¹, which cells without them lack."]}, "run_times": ["r²SCAN+rVV10 relaxation, perturbation theory with a field and Allen–Feldman sums in our DFT code (98 atoms): 353 s on 16 vCPUs (AMD EPYC)."]}